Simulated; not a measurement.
{"formula": "Ag3VO4", "space_group": "C2/c", "property": "an insulator's optical gap, which is its quasiparticle gap less the exciton's binding", "method": {"name": "G₀W₀ with the Bethe–Salpeter equation, starting from the crystal as relaxed in r²SCAN", "program": "dft", "as_run": ["Optical gap by G₀W₀ and the Bethe–Salpeter equation, in the DFT code, from r²SCAN's states on its structure from r²SCAN. Spin–orbit coupling, phonons and the ions' screening are left out."], "by_quantity": ["optical gap: G₀W₀ and the Bethe–Salpeter equation, for the lowest exciton, which may be dark or indirect; estimated for the indirect exciton, with the direct one at 2.26 eV"], "in_general": "The lowest singlet exciton's binding energy is taken off G₀W₀'s gap from r²SCAN. Spin–orbit coupling, phonons and the ions' screening are left out. The result missed 45 measured optical gaps above 3 eV by 0.4 eV on average, against HSE06's 0.8. It averaged 0.3 eV too low above 5 eV. Those tests extrapolated the basis, where this calculation takes the DFT code's correction for it, and their errors needn't hold where compact d or f levels form a band edge. The DFT code calculates the quasiparticle levels and solves the equation. Our own scripts extrapolate both in k-points, apply the DFT code's correction for the incomplete basis, subtract the binding from the gap, and use the Wannier–Mott formula for an exciton that is too wide.", "caveats": ["No parameter was fitted to measurement, but r²SCAN is G₀W₀'s usual start here because it came nearest to measured gaps in tests, which may have included this crystal."]}, "notes": ["Optical gap by G₀W₀ and the Bethe–Salpeter equation, in the DFT code, from r²SCAN's states on its structure from r²SCAN. Spin–orbit coupling, phonons and the ions' screening are left out."], "caution": "Some of these results are doubtful; see the notes after them.", "structure": {"cell": {"a": 10.083, "b": 4.986, "c": 10.202, "beta": 115.64}, "sites": [["Ag", "4a", 0, 0, 0], ["Ag", "8f", 0.2378, 0.4528, 0.0945], ["V", "4e", 0, 0.5358, 0.25], ["O", "8f", 0.0931, 0.3329, 0.3979], ["O", "8f", 0.1207, 0.2653, 0.7127]], "relaxed_in": "r²SCAN", "starting_structure": "a measured one from the Crystallography Open Database"}, "values": {"optical_gap_by_G₀W₀_and_the_Bethe–Salpeter_equation_in_eV": "1.86 (estimated for the indirect exciton, with the direct one at 2.26 eV)", "energy_of_the_lowest_direct_exciton_by_G₀W₀_and_the_Bethe–Salpeter_equation_in_eV": 2.26, "excess_of_the_least_direct_gap_over_the_band_gap_by_G₀W₀_before_the_exciton_in_eV": 0.41, "binding_energy_of_the_exciton_that_the_optical_gap_counts_in_eV": 0.33, "band_gap_by_G₀W₀_before_the_exciton_in_eV": 2.19, "is_found_to_have_a_dark_or_weak_lowest_exciton_with_no_bright_line_within_0.4_eV_(counted_as_no_if_its_brightness_isn't_calculated)": false}, "notes_on_the_results": {"notes": ["Band gap by G₀W₀: 2.19 eV, indirect, from a point near k = (0, 0.59, 0) to Γ. The least direct gap is 2.59 eV, at a point near k = (0, 0.3, 0). Here k is in the reciprocal axes of the conventional cell.", "On r²SCAN's bands, all moved by one shift, the equation binds the lowest singlet exciton by 0.35 eV below the least direct gap, with an electronic permittivity of 5.41 in the random-phase approximation, after numerical corrections to the 0.31 and 0.31 eV that meshes of 48 and 75 k-points give. On G₀W₀'s own levels, by a run on a coarse mesh, that becomes 0.33 eV.", "The lowest singlet is dark. It sets the optical gap all the same, since it can still absorb a little, by itself or with a phonon. No bright line lies below the direct gap.", "Optical gap: 1.86 eV, with a numerical error of about 0.25 eV. That error's share from the basis isn't measured for this crystal, but is taken as 40% of G₀W₀'s correction for it, and at least 0.25 eV. The optical gap is an estimate of the indirect exciton's energy. Only the direct exciton is calculated, which lies at 2.26 eV, and the indirect one is taken to be bound as strongly. A compact exciton gains less from an indirect gap, so the real edge may lie somewhat higher. Light makes an indirect exciton only with a phonon, so absorption begins weakly.", "The compact d levels of Ag and V converge very slowly with the basis in GW, so where they form a band edge, the gap rests on the DFT code's correction for that basis, and may be off by a few tenths of an eV. But its accuracy isn't established for V, where the error may be larger."], "on_the_method": {"caveats": ["The optical gap is an estimate of the indirect exciton's energy.", "The compact d levels of Ag and V converge very slowly with the basis in GW, so where they form a band edge, the gap rests on the DFT code's correction for that basis, and may be off by a few tenths of an eV. But its accuracy isn't established for V, where the error may be larger."], "uncertainty_of_the_calculation": {"optical gap": "0.25 eV"}}}, "run_times": {"this_calculation": ["G₀W₀@r²SCAN quasiparticle energies with their ground state (16 atoms, 15 k-points, 619 bands, 100 eV screening cutoff): 31 s on 4 vCPUs (Intel Xeon).", "G₀W₀@r²SCAN quasiparticle energies with their ground state (16 atoms, 32 k-points, 619 bands, 100 eV screening cutoff): 23 s on 16 vCPUs (Intel Xeon).", "G₀W₀@r²SCAN quasiparticle energies without the basis correction, with their ground state (16 atoms, 32 k-points, 619 bands, 100 eV screening cutoff): 78 s on 16 vCPUs (Intel Xeon).", "G₀W₀@r²SCAN quasiparticle energies with the basis correction, with their ground state (16 atoms, 32 k-points, 424 bands, 100 eV screening cutoff): 67 s on 16 vCPUs (Intel Xeon).", "r²SCAN single point with band energies (16 atoms, 50 k-points, bands at 11 k-points): 12 s on 4 vCPUs (Intel Xeon).", "r²SCAN single point with band energies, 3 runs (16 atoms, 192 k-points): from 7 s (bands at 1 k-point) to 24 s (bands at 53 k-points) on 16 vCPUs, summing to 46 s.", "r²SCAN DFPT permittivity and Born charges with their ground state (16 atoms, 192 k-points, 256-point k-mesh for the field's response in a reduced basis): 12 min on 16 vCPUs (Intel Xeon).", "BSE@r²SCAN singlet and triplet excitons with their ground state and RPA screening, 5 runs (16 atoms): from 33 s (24 k-points, 11 valence and 7 conduction bands, 186 empty bands in the screening, 50 eV screening cutoff) to 9.7 min (24 k-points, 53 valence and 25 conduction bands, 606 empty bands in the screening, 110 eV screening cutoff) on 16 vCPUs, summing to 19 min.", "BSE@G₀W₀@r²SCAN singlet exciton with its quasiparticle energies and ground state (16 atoms, 48 k-points, 11 valence and 7 conduction bands, 525 empty bands in the screening, 100 eV screening cutoff): 11 min on 16 vCPUs (AMD EPYC).", "Together these used 12 vCPU-hours."]}}